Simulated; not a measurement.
{"formula": "Nb14RhGa", "space_group": "Cmmm", "property": "electric field gradients and quadrupole couplings", "method": {"name": "r²SCAN", "program": "dft", "known_error": "In our tests on 74 crystals, 83 quadrupole couplings of various elements lay typically 10% from the measured ones, and within 25% four times in five, though small ones can be far off."}, "notes": ["The gradients are for atoms at rest. Vzz is the tensor's principal value of largest size. A coupling is the size of eQVzz/h, for the isotope's tabulated quadrupole moment Q (Stone, IAEA, INDC(NDS)-0833, 2021). A site's number counts its element's sites in the structure's order."], "caution": "Some of these results are doubtful; see the notes after them.", "values": {"sites": {"Nb1": {"Vzz_1e21_V_per_m2": 1.56, "asymmetry": 0.26, "isotope": "93Nb", "quadrupole_coupling_size_MHz": 12.1, "highest_NQR_line_MHz": 2.0}, "Nb2": {"Vzz_1e21_V_per_m2": -3.72, "asymmetry": 0.04, "isotope": "93Nb", "quadrupole_coupling_size_MHz": 28.8, "highest_NQR_line_MHz": 4.8}, "Nb3": {"Vzz_1e21_V_per_m2": 1.59, "asymmetry": 0.41, "isotope": "93Nb", "quadrupole_coupling_size_MHz": 12.3, "highest_NQR_line_MHz": 2.02}, "Nb4": {"Vzz_1e21_V_per_m2": 3.33, "asymmetry": 0.86, "isotope": "93Nb", "quadrupole_coupling_size_MHz": 25.7, "highest_NQR_line_MHz": 4.02}, "Nb5": {"Vzz_1e21_V_per_m2": -3.72, "asymmetry": 0.42, "isotope": "93Nb", "quadrupole_coupling_size_MHz": 28.8, "highest_NQR_line_MHz": 4.72}, "Nb6": {"Vzz_1e21_V_per_m2": -1.47, "asymmetry": 0.96, "isotope": "93Nb", "quadrupole_coupling_size_MHz": 11.4, "highest_NQR_line_MHz": 1.75}, "Rh": {"Vzz_1e21_V_per_m2": 4.33, "asymmetry": 0.52}, "Ga": {"Vzz_1e21_V_per_m2": 4.68, "asymmetry": 0.25, "Vzz_axis": "along a", "isotope": "69Ga", "quadrupole_coupling_size_MHz": 19.4, "highest_NQR_line_MHz": 9.79}}}, "structure": {"cell": {"a": 6.693, "b": 9.161, "c": 9.147}, "sites": [["Nb", "2a", 0, 0, 0], ["Nb", "2b", 0.5, 0, 0], ["Nb", "4e", 0.25, 0.25, 0], ["Nb", "4f", 0.25, 0.25, 0.5], ["Nb", "8n", 0, 0.2451, 0.2577], ["Nb", "8o", 0.2578, 0, 0.2545], ["Rh", "2c", 0.5, 0, 0.5], ["Ga", "2d", 0, 0, 0.5]], "relaxed_in": "r²SCAN", "starting_structure": "a calculated one from the Alexandria database"}, "ground_state": {"method": "r²SCAN", "program": "dft", "energy_above_hull_meV_per_atom": 43, "magnetic_order": "none"}, "notes_on_the_results": {"notes": ["By Löwdin's projections, Ga's p orbital along the axis of Vzz holds 0.82 electrons, and the two across it 0.88 each on average. These counts move charge from anions to cations, so they compare only between sites with like neighbours, and to about 0.03 electron. In our tests an imbalance of under 0.2 electron followed the gradient poorly.", "At Nb1, Nb2, Nb3, Nb4, Nb5, Nb6 and Rh, a coarser mesh of k-points may change the gradient by up to a quarter, or by 0.04 × 10²¹ V/m² where it is small.", "Where the asymmetry is near 1, Vzz's sign and axis say little."]}, "run_times": {"this_property": ["r²SCAN single point with electric field gradients, 2 runs (16 atoms): 19 s (360 k-points) and 32 s (847 k-points) on 16 vCPUs (Intel Xeon).", "r²SCAN single point (16 atoms, 768 k-points): 23 s on 16 vCPUs (AMD EPYC).", "Together these used 20 vCPU-minutes."]}}